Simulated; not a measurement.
{"formula": "VNiB2", "space_group": "Pnma", "property": "optical response and colour of a metal", "method": {"name": "r²SCAN", "program": "dft", "known_error": "In our tests on 21 metals, its reflectance near 633 nm missed the measured one by 4 percentage points in the median, but by 19 to 28 in copper, TiN and AuAl₂, and in an earlier test by 38 in VN."}, "notes": ["The spectrum is that of independent particles, without local fields or spin–orbit coupling. The free electrons' damping isn't calculated, but taken as 0.1 eV. The transitions between bands are smeared by 0.1 eV, and their lifetimes, which would smooth peaks and dips, are left out.", "A reflectance is a flat surface's at normal incidence, and the colour is that of its mirror reflection in daylight. They and ε are means over polarisations. The film is free-standing and has that mean ε, and the sunlight is AM1.5G. The sphere is far smaller than the wavelength, and a value for a range is a mean over photon energy.", "The lowest plasmon is taken as the first energy at which ε₁ rises through zero with an ε₂ under 2, or under 5 if that zero is sharp. The strongest peak of energy loss can lie far higher. Over 8 eV ε₁ often grazes zero, so the plasmon can be many eV wide, and another zero could have counted. Its energy hasn't been tested against measurement."], "values": {"unscreened_plasma_energy_of_free_electrons_eV": 2.79, "least_unscreened_plasma_energy_over_polarisations_eV": 1.81, "polarisation_of_plasmon_and_onset": "along a", "lowest_plasmon_eV": 23.16, "interband_onset_eV": null, "reflectance_percent": {"450 nm": 47, "550 nm": 52, "633 nm": 52, "650 nm": 54}, "permittivity_at_633_nm": {"ε1": 0.13, "ε2": 18}, "interband_ε2": {"0.5 eV": 87, "0.75 eV": 58, "1 eV": 47, "1.25 eV": 39, "1.5 eV": 30, "2 eV": 18, "3 eV": 16, "5 eV": 9.8}, "colour_CIELAB": {"L*": 76, "a*": 0, "b*": 3, "C*": 3}, "sunlight_absorbed_by_an_opaque_piece_percent": 42, "daylight_through_a_10_nm_film_percent": 25, "width_of_hyperbolic_range_eV": 0.0, "absorption_of_a_small_sphere_in_water_um2_per_um3": {"400 to 700 nm": 14, "700 to 1350 nm": 4.4}, "mean_interband_ε2_from_800_to_2500_nm": 48}, "structure": {"cell": {"a": 5.802, "b": 3.014, "c": 7.829}, "sites": [["V", "4c", 0.1282, 0.25, 0.1287], ["Ni", "4c", 0.4967, 0.25, 0.8821], ["B", "4c", 0.161, 0.25, 0.8351], ["B", "4c", 0.2477, 0.25, 0.427]], "relaxed_in": "r²SCAN", "starting_structure": "a calculated one from the Alexandria database"}, "ground_state": {"method": "r²SCAN", "program": "dft", "energy_above_hull_meV_per_atom": 83, "magnetic_order": "none"}, "notes_on_the_results": {"notes": ["The free electrons' plasma energy is 2.79 eV (3.6 along a, 2.7 along b and 1.8 along c). The plasmon is given for light polarised along a, where the crystal conducts best. That polarisation's ε₁ first rises through zero at 0.70 eV, but with an ε₂ of 59 that is too damped to count as a plasmon. The lowest zero that is sharp, or has little loss, is the plasmon at 23.16 eV.", "For light polarised along a, the ε₂ of the transitions between bands is already over 1 at 0.3 eV, the lowest energy that is looked at, so no onset is given. A clear window, in which it stays under 1 just above the plasmon, is looked for only where the plasmon lies under 5 eV.", "At 633 nm, by axis, ε is −0.64 + 21i along a, −2.8 + 13i along b and 3.9 + 19i along c. Depending on the polarisation, it reflects 55% along a, 52% along b and 50% along c, a contrast of 5 points.", "The absorption of a small sphere of it in water has no strong, clear peak between 0.5 and 5 eV, but rises to 50 μm² per μm³ by 5 eV. The sphere's plasmon needs ε₁ near −3.5 and a small ε₂.", "From 0.53 eV to 1.37 eV, ε₁ is negative for one polarisation and positive for another, and that is the widest of several such stretches. But to count as hyperbolic it has to be larger in size than ε₂ in both, and no such range is 0.05 eV wide. Within that stretch it comes nearest at 1.10 eV, where ε is −0.09 + 48i along a, −12 + 42i along b and 14 + 46i along c."]}, "run_times": {"this_property": ["r²SCAN single point with independent-particle optics (16 atoms, 440 k-points, 220-point k-mesh for the optics, 165 bands, k·p interpolation between the k-points): 2.3 min on 4 vCPUs (AMD EPYC)."]}}